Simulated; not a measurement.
{"formula": "Ca3VPd12", "space_group": "P4/mmm", "property": "Bader charges", "method": {"name": "r²SCAN, with Bader's analysis of the density", "program": "our DFT code", "known_error": "In our tests on over 100 crystals, our DFT code's and VASP's mean charges of an element differed by 0.01 e in the median, and by about 0.3 e at most, in perchlorates, where our DFT code's match a calculation with all the electrons."}, "notes": ["Sites are numbered by element in the order of the structure's list, and are given only where an element's atoms differ by 0.05 e or more.", "A Bader charge is not an oxidation state: in a salt it's usually smaller, and in an alloy it also counts how the atoms share the space.", "Our own script averages the atoms' charges, and gives any maximum of the density on a bond between two like atoms of a non-metal or metalloid to those atoms.", "Electrons between the atoms, as in an electride, count as an atom's unless the density has a maximum there.", "The remaining notes are on the crystal's structure and ground state.", "r²SCAN can give a metal moments that are too large, or that the real one lacks, and can choose the wrong order."], "structure": {"cell": {"a": 4.026, "c": 16.217}, "sites": [["Ca", "1a", 0, 0, 0], ["Ca", "2g", 0, 0, 0.2565], ["V", "1b", 0, 0, 0.5], ["Pd", "1c", 0.5, 0.5, 0], ["Pd", "1d", 0.5, 0.5, 0.5], ["Pd", "2h", 0.5, 0.5, 0.2587], ["Pd", "4i", 0, 0.5, 0.1292], ["Pd", "4i", 0, 0.5, 0.3891]], "relaxed_in": "r²SCAN", "starting_structure": "a calculated one from the Alexandria database"}, "values": {"mean_charges_e": {"Ca": 1.33, "V": 1.29, "Pd": -0.44}, "charges_of_unlike_sites_e": {"Pd1": -0.47, "Pd2": -0.31, "Pd3": -0.49, "Pd4": -0.44, "Pd5": -0.44}, "mean_basin_volumes_Å3": {"Ca": 11.3, "V": 10.2, "Pd": 18.2}}, "ground_state": {"method": "r²SCAN", "program": "our DFT code", "energy_above_hull_meV_per_atom": 36, "magnetic_order": "antiferromagnetic"}, "run_times": {"this_property": ["Our DFT code, r²SCAN single point with Bader charges (32 atoms, 324 k-points, spin-polarised): 4.6 min on 16 vCPUs (Intel Xeon)."]}}